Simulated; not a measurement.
{"formula": "In2Sn2Bi", "space_group": "P-3m1", "property": "Mössbauer parameters", "of": {"nucleus": "119Sn"}, "method": {"name": "r²SCAN+rVV10", "program": "dft", "known_error": "In our tests its isomer shifts missed 27 measured ones by 0.12 mm/s on average, and its splittings were typically a quarter off, and too large for tin(II)."}, "notes": ["The parameters are for atoms at rest. Velocities are for the γ ray of 23.87 keV. The splitting has the sign of eQVzz, for the excited level's tabulated quadrupole moment Q of −132 mb (Stone, IAEA, INDC(NDS)-0833, 2021).", "The isomer shift is against CaSnO₃ or SnO₂, from the density at the nucleus by a straight line that is fitted to the measured shifts of 27 sites. How well it ranks similar crystals hasn't been tested.", "Spin–orbit coupling is left out, which can move the gradients at and beside In, Sn and Bi. In our tests it moved some heavy elements' by next to nothing, and Bi's in Bi₂Se₃ by over half."], "caution": "Some of these results are doubtful; see the notes after them.", "structure": {"cell": {"a": 3.399, "c": 13.704}, "sites": [["In", "2d", "1/3", "2/3", 0.2065], ["Sn", "2d", "1/3", "2/3", 0.5981], ["Bi", "1a", 0, 0, 0]], "relaxed_in": "r²SCAN+rVV10", "starting_structure": "a calculated one from the Alexandria database"}, "values": {"sites": {"Sn": {"isomer_shift_mm_per_s": 2.92, "quadrupole_splitting_mm_per_s": 0.04}}}, "ground_state": {"method": "r²SCAN+rVV10", "program": "dft", "energy_above_hull_meV_per_atom": 138, "magnetic_order": "none"}, "notes_on_the_results": {"notes": ["At Sn, a coarser mesh of k-points changes the quadrupole splitting by 0.02 mm/s.", "So its gradient, in 10²¹ V/m², isn't given as a value: Vzz = −0.51 along c and η = 0.", "By Löwdin's projections, Sn's valence shell holds 1.67 s and 2.26 p electrons, of which the p orbital along the axis of Vzz holds 0.76 electrons, and the two across it 0.75 each on average. These counts move charge from anions to cations, so they compare only between sites with like neighbours, and to about 0.03 electron. In our tests an imbalance of under 0.2 electron followed the gradient poorly. In a few test crystals an s electron was worth about +3.6 mm/s of shift, and a p electron −0.4."]}, "run_times": {"this_property": ["r²SCAN+rVV10 single point with electric field gradients, 2 runs (5 atoms): 9 s (1,805 k-points) and 29 s (3,042 k-points) on 16 vCPUs (Intel Xeon).", "r²SCAN+rVV10 single point (5 atoms, 900 k-points): 30 s on 4 vCPUs (Intel Xeon).", "Together these used 12 vCPU-minutes."]}}